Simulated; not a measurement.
{"formula": "AgCrZrS4", "space_group": "Imma", "property": "dielectric response", "method": {"name": "r²SCAN finite displacements for the vibrations and the Born charges, by forces and Berry phases, and PBEsol+U (U = 2.8 eV on Cr) perturbation theory for the electronic permittivity, at 0 K, in its magnetic order", "program": "dft", "known_error": "In our tests on magnetic insulators, nearly all with a U, PBEsol's electronic permittivity on its own structures was typically 17% above the measured one (17 crystals, whose mean errors ran from 5 to 40%), and in CrN, where it stood in as it does here, both permittivities were about 35% above those of one measured film."}, "notes": ["The indices and the reflectance, at normal incidence, hold well below the gap and above the vibrations, and the polarisability is by Clausius and Mossotti's relation. A single permittivity is a mean over directions, and the single index and the reflectance follow from the mean electronic permittivity. The principal indices are listed lowest first, and the birefringence is their spread.", "Tensors have x along a and y in the plane of a and b, and a Born tensor is that of the atom at its site's listed position, with a row for each direction of the field. An element's sites are numbered in the structure's order.", "The listed frequencies are harmonic, at Γ and transverse, with each degenerate set given once. Stability away from Γ wasn't calculated.", "The remaining notes are on the crystal's structure and ground state.", "r²SCAN can choose the wrong magnetic order, or give one to a crystal that really has none."], "caution": "Some of these results are doubtful; see the notes after them.", "values": {"static_permittivity": 29.3, "electronic_permittivity": 11.5, "ionic_permittivity": 17.8, "refractive_index": 3.39, "principal_refractive_indices": [3.338, 3.409, 3.422], "birefringence": 0.084, "reflectance_below_the_gap": 0.296, "electronic_polarisability_Å3_per_formula_unit": 26.7, "static_permittivity_tensor": [[19.2, 0, 0], [0, 43.8, 0], [0, 0, 24.8]], "electronic_permittivity_tensor": [[11.6, 0, 0], [0, 11.7, 0], [0, 0, 11.1]], "born_charges_e": [{"site": "Ag", "mean": 0.93, "tensor": [[0.83, 0, 0], [0, 1.03, 0], [0, 0, 0.93]]}, {"site": "Cr", "mean": 2.19, "tensor": [[3.24, 0, 1.18], [0, 1.38, 0], [1.39, 0, 1.95]]}, {"site": "Zr", "mean": 6.0, "tensor": [[4.61, 0, 0], [0, 7.32, 2.27], [0, 2.11, 6.08]]}, {"site": "S1", "mean": -2.07, "tensor": [[-2.19, 0, 0], [0, -1.71, -0.58], [0, -0.69, -2.31]]}, {"site": "S2", "mean": -2.49, "tensor": [[-2.15, 0, -0.62], [0, -3.15, 0], [-0.44, 0, -2.17]]}], "infrared_active_frequencies_cm-1": [49, 66, 72, 78, 97, 116, 160, 176, 185, 210, 232, 235, 255, 260, 268, 269, 330, 345, 350, 367], "permittivity_that_each_adds": [6.01, 0.04, 0.33, 0.31, 0.42, 2.15, 3.39, 0.14, 1.07, 0.65, 0.29, 0.8, 0.58, 0.14, 0.46, 0.63, 0.21, 0.11, 0.03, 0.02], "other_optical_frequencies_cm-1": [49, 77, 79, 86, 136, 213, 226, 239, 242, 247, 252, 267, 269, 284, 286, 312, 324, 342, 372], "highest_polar_longitudinal_frequency_cm-1": 369}, "structure": {"cell": {"a": 7.366, "b": 7.526, "c": 10.395}, "sites": [["Ag", "4e", 0, 0.25, 0.6388], ["Cr", "4c", 0.25, 0.25, 0.25], ["Zr", "4a", 0, 0, 0], ["S", "8h", 0, 0.0364, 0.2455], ["S", "8i", 0.2371, 0.25, 0.0138]], "relaxed_in": "r²SCAN", "starting_structure": "a calculated one from the Materials Project"}, "ground_state": {"method": "r²SCAN", "program": "dft", "energy_above_hull_meV_per_atom": 6, "magnetic_order": "antiferromagnetic"}, "notes_on_the_results": {"notes": ["Perturbation theory here doesn't take r²SCAN with spin, so the electronic permittivity is PBEsol+U's, on the same structure. HSE06 gave no electronic permittivity. One of its runs stopped before its end. So PBEsol stood in for HSE06, with a U of 2.8 eV on Cr. In our tests PBEsol+U's value was 8 to 34% above HSE06's in seven magnets, and 81% in one with a narrow gap, so it doesn't compare well with another crystal's in HSE06.", "Of the 17.8 that the ions add to the mean permittivity, 6.01 comes from the vibration at 49 cm⁻¹ (kinetic energy 54% Zr, 28% Ag and 14% S), 3.39 from that at 160 cm⁻¹ (34% S, 28% Zr, 25% Ag and 12% Cr) and 2.15 from that at 116 cm⁻¹ (45% Zr, 29% Cr and 22% S). The polar vibrations' mean frequency, weighted by what each adds and taken over inverse squares, is 77 cm⁻¹.", "The lowest optical vibration's kinetic energy is 88% Zr and 12% S, and the highest one's 100% S.", "With so narrow a gap the electronic permittivity can be far off.", "The structure's symmetry forbids piezoelectricity.", "For comparison, the crystal was relaxed again and calculated wholly in PBEsol, with a U of 2.8 eV on Cr. Its volume there is 2.8% smaller. Its gap on the k-mesh is then 0.48 eV. That gives a mean electronic permittivity of 12.07 and a static one of 37.8, with the lowest vibration at 36 cm⁻¹. That relaxation, and any run in PBEsol with phonons or Berry phases, count in this record's times, but not in its values.", "The remaining notes are on the crystal's structure and ground state.", "Learned potentials relaxed some other structures of this formula and put them higher, and DFT didn't calculate them, so one may still be lower.", "Without a U, the gap in r²SCAN of a compound with moments on an open d shell can be several times too narrow."]}, "run_times": {"this_property": ["r²SCAN finite-difference Γ-point phonons with their ground state (28 atoms, 36 k-points, spin-polarised): 13 min on 16 vCPUs (AMD EPYC).", "r²SCAN single point with Berry-phase polarisation, 16 runs (28 atoms, 100 k-points, spin-polarised): 37 s to 1.9 min each on 16 vCPUs (AMD EPYC), summing to 21 min.", "HSE06 single point (28 atoms, 3×3×3 k-mesh, spin-polarised): 1.9 min on 16 vCPUs (AMD EPYC).", "HSE06 DFPT permittivity and Born charges with their ground state, unfinished (28 atoms, 3×3×3 k-mesh, spin-polarised): 10 h on 32 vCPUs (AMD EPYC).", "PBEsol+U single point (28 atoms, 3×3×3 k-mesh, spin-polarised): 22 s on 4 vCPUs (AMD EPYC).", "PBEsol+U single point, 3 runs (28 atoms, spin-polarised): from 15 s (72 k-points) to 25 s (96 k-points) on 16 vCPUs (AMD EPYC), summing to 63 s.", "PBEsol+U single point with band energies, 4 runs (28 atoms, 72 k-points, spin-polarised): from 18 s (bands at 4 k-points) to 55 s (bands at 72 k-points) on 16 vCPUs (AMD EPYC), summing to 2.4 min.", "PBEsol+U DFPT permittivity and Born charges with their ground state (28 atoms, 72 k-points, further k-points of its own for the field's response, spin-polarised): 6.5 min on 16 vCPUs (AMD EPYC).", "PBEsol+U relaxation (28 atoms, 36 k-points, spin-polarised, 6 steps): 23 s on 16 vCPUs (AMD EPYC).", "PBEsol+U DFPT Γ-point phonons, permittivity and Born charges with their ground state (28 atoms, 72 k-points, 245-point k-mesh for the density and further k-points of its own for the field's response, spin-polarised): 17 min on 32 vCPUs (Intel Xeon).", "PBEsol+U DFPT Γ-point phonons with their ground state (28 atoms, 280 k-points, spin-polarised): 29 min on 16 vCPUs (AMD EPYC).", "Together these used 349 vCPU-hours."]}}